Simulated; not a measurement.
{"formula": "Si", "space_group": "Fd-3m", "property": "shifts of the vibrations at Γ with pressure", "method": {"name": "harmonic modes at Γ, from force constants by perturbation theory in r²SCAN, in cells with 2% less and more volume, with the shape and atoms relaxed", "program": "The DFT code, with our own scripts for the modes and their slopes", "known_error": "In our tests on 14 insulators without moments, half of 62 measured slopes, all under 10 cm⁻¹ per GPa, were met within 0.4, and nine in ten within 1.1."}, "notes": ["A Grüneisen parameter is −d ln ν/d ln V, and a slope is that times the frequency over the bulk modulus, both at zero pressure and 0 K.", "In our tests, two codes' Grüneisen parameters differed by up to 0.15 for lines above 170 cm⁻¹, and mostly by up to 0.4 for those from 90 to 150, and none under 90 was compared."], "values": {"highest_mode_slope_cm-1_per_GPa": 5.2, "highest_mode_gruneisen_parameter": 0.98, "least_gruneisen_parameter_of_modes_from_50_cm-1": 0.98, "modes": [{"frequency_cm-1": 519, "symmetry": "T2g", "allowed_in": "Raman", "gruneisen_parameter": 0.98, "slope_cm-1_per_GPa": 5.2}], "bulk_modulus_GPa": 97}, "measured": ["The measured highest Raman-active phonon that isn't an LO mode is 521 cm⁻¹, at room temperature, by Raman spectroscopy (Shiell et al., Physical Review Letters, 2021).", "A measured frequency includes anharmonicity, which a harmonic one leaves out, and a mode that the measurement doesn't see can lie higher.", "Measured: bulk modulus 98.8 GPa (isothermal).", "Measured: bulk modulus 98.8 GPa (300 K).", "Measured: bulk modulus 98 GPa (cubic diamond, 298 K)."], "structure": {"origin_choice": 2, "cell": {"a": 5.444}, "sites": [["Si", "8a", 0.125, 0.125, 0.125]], "relaxed_in": "r²SCAN", "starting_structure": "a measured one from the Crystallography Open Database"}, "ground_state": {"method": "r²SCAN", "program": "dft", "energy_above_hull_meV_per_atom": 0, "magnetic_order": "none"}, "notes_on_the_results": {"notes": ["A separate calculation of its harmonic spectrum, by frozen waves, found no imaginary mode at its own wavevectors.", "The remaining notes are on the crystal's structure and ground state.", "At its size, the gap in r²SCAN is typically 20 to 40% too narrow, by our tests, and can be under half the real one."]}, "run_times": {"this_property": ["r²SCAN relaxation in a fixed cell, 3 runs (2 atoms, 1,024 k-points, 1 step): 1 to 2 s each on 4 vCPUs, summing to 5 s.", "r²SCAN DFPT Γ-point phonons with their ground state, 3 runs (2 atoms, 7×7×7 k-mesh): 3 to 7 s each on 4 vCPUs (Intel Xeon), summing to 13 s.", "Together these used 72 vCPU-seconds."]}}